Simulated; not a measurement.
{"formula": "NaF", "space_group": "Fm-3m", "property": "the optical frequencies, with the atoms that move in each", "method": {"name": "lattice dynamics at Γ, starting from the crystal as relaxed in B3LYP", "program": "our DFT code", "run_in": "B3LYP", "as_run": ["Our DFT code calculated the vibrations at Γ by perturbation theory in B3LYP, for the relaxed crystal."], "in_general": "The harmonic frequencies at the zone centre of the primitive cell are calculated in the ground state's own method and magnetic order, for a metal or an insulator. They leave out the longitudinal shift, anharmonicity and the rest of the zone, so they can't show that a crystal is stable. Against 15 or more crystals' measurements, r²SCAN's and HSE06's highest frequency was typically 2 or 3% off, more if soft. Our DFT code gives the force constants, or VASP the forces on displaced atoms, from which our own scripts take them. The scripts impose the crystal's symmetry and the acoustic sum rule, and find the modes."}, "notes": ["Our DFT code calculated the vibrations at Γ by perturbation theory in B3LYP, for the relaxed crystal."], "structure": {"cell": {"a": 4.645}, "sites": [["Na", "4a", 0, 0, 0], ["F", "4b", 0.5, 0.5, 0.5]], "relaxed_in": "B3LYP", "starting_structure": "a measured one from the Crystallography Open Database"}, "values": {"lowest_optical_vibration_at_Γ_in_cm⁻¹": 238, "highest_vibration_at_Γ_without_the_longitudinal_shift_in_cm⁻¹": 238}, "notes_on_the_results": {"notes": ["Optical vibrations at Γ in cm⁻¹: 238 (×3). Its kinetic energy is 55% F and 45% Na. In a polar crystal these are the transverse frequencies.", "Each element's frequency in cm⁻¹, if one of its atoms moved in every primitive cell, all in step, with the other atoms held, as a root mean square over sites and directions: Na 160 and F 176. That leaves out the forces between an atom and its own copies, the nearest 3.3 Å away, so an atom that moved alone could be far faster. The root mean square of all the frequencies at Γ, with the three acoustic ones as zero, is 168 cm⁻¹."]}, "run_times": {"this_calculation": ["Our DFT code, B3LYP DFPT Γ-point phonons with their ground state (2 atoms, 7×7×7 k-mesh): 14 s on 16 vCPUs (Intel Xeon)."]}}